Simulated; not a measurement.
{"property": "core-level binding energies and their shifts (XPS)", "surface": "bare Co(0001)", "species": "AcOH (acetic acid), adsorbed whole. 1 of its O is bonded to 2 Co of the surface.", "structure_from": "r²SCAN+rVV10 in our DFT code relaxed it, after a search with a learned potential. It's the lowest structure found in which the adsorbate stays whole, and its reactions, which may lead lower, weren't searched for. In that functional it lies at -0.88 eV from the clean slab and the free adsorbate.", "series": ["Core levels after adsorption of the carboxylic acids, RCOOH, on bare Co(0001), changing the group R", "Core levels after adsorption of AcOH on the close-packed faces of bare metals, changing the metal", "Core levels after adsorption of AcOH on the metals, nitrides and oxides that meet in selective deposition, changing the surface"], "slab": "The slab was cut from the bulk crystal, with 4 atomic layers. The lowest 2 are held at the bulk's places. Here its cell has 64 Co, 2 C, 2 O and 4 H in all, on 0.84 nm², which makes 1.19 of the added species per nm².", "definition": "A binding energy is the energy that takes one electron out of that atom's core shell, with the other electrons relaxed and the nuclei held, as in the main line of an X-ray photoelectron spectrum (XPS). It counts from the Fermi level. For a shift from a gas, the clean face's work function is added. A shift is this line less the other, so that a positive one is a higher binding energy. Its initial-state part is the change in the depth of the shell's Kohn–Sham level without a hole, and its final-state part is the rest, which is negative where the hole is better screened. Satellites, multiplets and vibrations are left out.", "method": "Plane-wave PAW DFT in VASP 6.6.1, in r²SCAN, RPBE and PBEsol, all on that one structure, with a cutoff of 450 eV, real-space projectors, Gaussian smearing of 0.15 eV, a shifted 3×3 mesh, and the Coulomb kernel cut off across the vacuum. The PAW files are Co, C, O and H. Each energy is the difference of two self-consistent total energies, with and without the hole (ΔSCF). The hole is spherical and has no spin, and the rest of the core is frozen. The runs are spin-polarised, with a free moment. The electron goes to the Fermi level. Our own classical correction, for a charge and its mirror image with the calculated dipole, takes out the repulsion of the hole's periodic images. Charges are Bader's, from critic2, and count the hole's own. They're only a rough guide to a shift, since a hole makes its atom's basin swell, and the border between two atoms of one element moves easily. So a species' gain of Bader electrons overstates what the hole draws from the slab, most of all where its atom is bonded to the surface. A bond here is a distance within about 0.4 Å of the sum of two covalent radii.", "scale": "The calculation gives only differences, so each functional is made to match one measured line of each element, which no shift depends on: O 1s at 539.9 eV in H2O gas (as given by Ozaki et al., 2016); C 1s at 290.84 eV in CH4 gas (as given by Wang and Chong, 2025); Co 2p3/2 at 778.06 eV from the Fermi level in CoTe₂ (as given by Shelke et al., 2025).", "known_errors": "Our lab check was on faces of metals, clean and with atoms or small molecules. r²SCAN missed 19 measured shifts of the substrate's own top atoms by 0.07 eV on average, or 20% of their mean size (RPBE by 0.06 eV and PBEsol by 0.06 eV), and by 0.1 at most, and had the right sign in 15 of the 15 of 0.2 eV or more. It missed 34 binding energies by 0.20 eV on average, or 0.05% (RPBE by 0.26 eV and PBEsol by 0.27 eV), and by 0.7 at most. In a change of those from one species or surface to another it missed by 0.29 eV, or 23% of the changes' mean size. That met our own marks. The scale of Co is set in a metallic crystal, and carries over to other materials less well. On such scales r²SCAN's binding energies of gases were off from measurements by -0.1 to +0.1 eV for Sn, -1.2 to -0.3 eV for Ti, -1.1 to -0.3 eV for Cr, +0.3 to +0.4 eV for Fe and +0.2 to +0.9 eV for Co (at most 0.3%), and no other element was tested. A distance between such a line and another element's has that error too, and shifts between like compounds should be surer. On the molecules by which we chose the PAW files, r²SCAN's shifts differed on average from those of all-electron PySCF, whose whole core relaxes, by 0.03 eV for O (2%; 8 molecules; 0.05 eV in the final-state part alone), 0.05 eV for C (1%; 10 molecules; 0.03 eV in the final-state part alone) and 0.04 eV for Co (5%; 2 molecules; 0.17 eV in the final-state part alone). In tests on Al, Cu or Ru, a line moved by 0.02 eV on average and 0.07 at most with the holes twice as far apart, at the same coverage (6 holes, in PBEsol); by 0.01 eV on average and 0.02 at most with a finer k-mesh (6 holes, in PBEsol); by 0.04 eV on average and 0.14 at most with a cutoff of 600 eV and exact projectors (6 holes, in r²SCAN). At the top of a tall species the holes' distance moved one by 0.11 eV. No thicker slab of a metal was tested. No shift of a surface species from a free molecule was checked against measurements, and such a one also has the error of the face's vacuum level. The lines are for this coverage, and include the field of the species in the other cells. In three PBEsol tests outside metals, a quarter of the coverage moved a line by 0.14 to 0.37 eV, or 14 to 27% of the species' change to the vacuum level. A line also depends on its structure: bonds 0.02 Å shorter moved one molecule's Hf 4f by 0.22 eV.", "substrate": {"about": "Its own lines are of a hole in a supercell of 36 atoms of the bulk crystal, at the slab's calculated lattice. The scales' crystals have lattices of their own, so even a pure metal's line can differ a little from the one that sets its scale.", "binding_energy_eV": {"Co 2p3/2": {"r²SCAN": 778.42, "RPBE": 778.29, "PBEsol": 778.35}}, "clean_face's_work_function_eV": {"r²SCAN": 5.01, "RPBE": 4.78, "PBEsol": 5.1}, "work_function_with_the_species_in_r²SCAN_eV": 3.75}, "lines": [{"line": "O 1s", "atom": "O1", "which_is": "O in AcOH, bonded to C, and to 2 Co of the surface", "atoms_like_it_with_itself": 1, "bond_lengths_ang": {"C": [1.25], "surface Co": [2.06, 2.15]}, "height_over_the_clean_face's_outermost_heavy_atom_ang": 1.7, "binding_energy_eV": {"r²SCAN": 532.66, "RPBE": 532.62, "PBEsol": 532.8}, "shifts": [{"from": "free AcOH's O bonded to C", "eV": {"r²SCAN": -0.51, "RPBE": -0.69, "PBEsol": -0.36}, "initial-state_part_in_r²SCAN_eV": 3.08, "final-state_part_in_r²SCAN_eV": -3.59}], "in_r²SCAN": {"bader_charge_without_and_with_the_hole_e": [-1.26, -0.8], "species'_gain_of_bader_electrons_with_the_hole": 0.76, "correction_for_the_hole's_images_already_included_eV": 0.0}}, {"line": "C 1s", "atom": "C2", "which_is": "C in AcOH, bonded to 2 O and C", "atoms_like_it_with_itself": 1, "bond_lengths_ang": {"O": [1.25, 1.3], "C": [1.48]}, "height_over_the_clean_face's_outermost_heavy_atom_ang": 2.9, "binding_energy_eV": {"r²SCAN": 287.45, "RPBE": 287.3, "PBEsol": 287.49}, "shifts": [{"from": "free AcOH's C bonded to 2 O and C", "eV": {"r²SCAN": -2.79, "RPBE": -2.88, "PBEsol": -2.57}, "initial-state_part_in_r²SCAN_eV": 2.28, "final-state_part_in_r²SCAN_eV": -5.07}], "in_r²SCAN": {"bader_charge_without_and_with_the_hole_e": [1.54, 0.32], "species'_gain_of_bader_electrons_with_the_hole": 1.05, "moment_without_and_with_the_hole_muB": [-0.02, 0.32], "correction_for_the_hole's_images_already_included_eV": 0.0}}, {"line": "O 1s", "atom": "O3", "which_is": "O in AcOH, bonded to H and C", "atoms_like_it_with_itself": 1, "bond_lengths_ang": {"H": [1.0], "C": [1.3]}, "height_over_the_clean_face's_outermost_heavy_atom_ang": 3.1, "binding_energy_eV": {"r²SCAN": 533.68, "RPBE": 533.6, "PBEsol": 533.62}, "shifts": [{"from": "free AcOH's O bonded to H and C", "eV": {"r²SCAN": -1.44, "RPBE": -1.64, "PBEsol": -1.42}, "initial-state_part_in_r²SCAN_eV": 1.94, "final-state_part_in_r²SCAN_eV": -3.38}], "in_r²SCAN": {"bader_charge_without_and_with_the_hole_e": [-1.2, -0.8], "species'_gain_of_bader_electrons_with_the_hole": 0.82, "correction_for_the_hole's_images_already_included_eV": 0.0}}, {"line": "C 1s", "atom": "C4", "which_is": "C in AcOH, bonded to 3 H and C", "atoms_like_it_with_itself": 1, "bond_lengths_ang": {"H": [1.09, 1.09, 1.1], "C": [1.48]}, "height_over_the_clean_face's_outermost_heavy_atom_ang": 3.9, "doubt": "With a hole in every cell the work function is under 2 eV, so the species probably draws too many electrons. In one such test, putting the holes twice as far apart cut those by 30%, and the line by 0.11 eV.", "binding_energy_eV": {"r²SCAN": 286.05, "RPBE": 286.01, "PBEsol": 285.91}, "shifts": [{"from": "free AcOH's C bonded to 3 H and C", "eV": {"r²SCAN": -0.51, "RPBE": -0.7, "PBEsol": -0.55}, "initial-state_part_in_r²SCAN_eV": 1.62, "final-state_part_in_r²SCAN_eV": -2.13}], "in_r²SCAN": {"bader_charge_without_and_with_the_hole_e": [-0.02, -1.13], "species'_gain_of_bader_electrons_with_the_hole": 0.64, "correction_for_the_hole's_images_already_included_eV": -0.13}}, {"line": "Co 2p3/2", "atom": "Co5", "which_is": "surface Co bonded to 9 Co, and to O of the species", "atoms_like_it_with_itself": 2, "bond_lengths_ang": {"Co": "2.43 to 2.55", "species O": [2.15]}, "height_over_the_clean_face's_outermost_heavy_atom_ang": 0.1, "doubt": "The atom has a moment, so its measured line is split by the hole's spin, and this is only about the mean of those parts.", "binding_energy_eV": {"r²SCAN": 778.26, "RPBE": 778.06, "PBEsol": 778.11}, "shifts": [{"from": "the substrate's own line", "eV": {"r²SCAN": -0.16, "RPBE": -0.24, "PBEsol": -0.24}, "initial-state_part_in_r²SCAN_eV": -0.2, "final-state_part_in_r²SCAN_eV": 0.04}], "in_r²SCAN": {"bader_charge_without_and_with_the_hole_e": [0.13, 0.01], "moment_without_and_with_the_hole_muB": [1.89, 0.55], "correction_for_the_hole's_images_already_included_eV": 0.0}}], "agreement_of_the_functionals": {"shifts_whose_sign_they_agree_on": 5, "shifts_whose_sign_they_disagree_on": 0, "their_mean_span": "0.23 eV, or 21% of the shifts' mean size"}, "clean_face's_top_atoms'_binding_energies_in_r²SCAN_eV": ["Co bonded to 9 Co, 0.0 Å deep: 778.28", "Co bonded to 12 Co, 1.9 Å deep: 778.47"], "structure": {"about": "In Å, with z along the outward normal. The atoms with lines are numbered, and the rest of the species and the slab's nearest atoms follow.", "cell_ang": [[9.853, 0.0, 0.0], [-4.927, 8.533, 0.0], [0.0, 0.0, 21.0]], "atoms": ["O1 0.00 0.00 0.00", "C2 0.35 0.46 1.11", "O3 1.61 0.66 1.39", "C4 -0.65 0.82 2.14", "Co5 -1.34 -0.37 -1.64", "H -0.18 0.92 3.12", "H -1.45 0.08 2.15", "H -1.09 1.78 1.85", "H 2.15 0.49 0.57", "Co 1.19 -0.37 -1.64", "Co -3.77 -0.35 -1.75", "Co -2.54 -2.49 -1.75", "Co -0.08 0.36 -3.62", "Co -1.32 -1.76 -3.66", "Co -2.54 0.36 -3.66", "Co -2.55 1.80 -1.75", "Co -0.08 -2.52 -1.77", "Co -0.08 1.84 -1.75", "Co 2.40 1.80 -1.75", "Co 3.61 -0.34 -1.74", "Co -3.78 -1.77 -3.67", "Co 1.15 -1.76 -3.66", "Co -1.32 2.50 -3.68"]}, "run_times": ["the ground state of a slab in VASP, in PBEsol and then RPBE and then r²SCAN (72 atoms): 6,444 s on 16 vCPUs (AMD EPYC).", "a core hole of a slab in VASP, in PBEsol and then RPBE and then r²SCAN, 5 runs (72 atoms): 4,613 to 9,366 s each on 16 vCPUs (AMD EPYC, Intel Xeon)."]}